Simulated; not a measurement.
{"formula": "InAl2Sb3", "space_group": "Cc", "property": "core-level shift in X-ray photoemission", "of": {"line": "Sb 3d", "reference": "antimony, in space group 166"}, "method": {"name": "r²SCAN without spin–orbit coupling, with a core electron taken out of one atom in a supercell of 36 atoms, and the valence electrons relaxed (ΔSCF). Our own script subtracts the reference crystal's result", "program": "VASP 6.6.1, with our DFT code and pydefect 0.10.1 for a charged supercell's images", "known_error": "In our tests on 31 lines of mostly covalent crystals with a gap and no oxygen or halogen, it missed the measured shifts by 0.3 eV on average, usually too high, and by about 0.9 in diamond, AlN and ZnS, while in ionic oxides most shifts were about 1 eV too high."}, "notes": ["The hole leaves the supercell charged. The screening part includes a correction of +0.17 eV for its periodic images, with the electrons' permittivity of 11.2 to 11.4 that our DFT code gives in r²SCAN.", "Counted from the valence band's top, as the known error's measurements of such crystals are too, a shift tells as much of that top as of the atom's charge. Counted from the Fermi level, as most spectra are, the line would lie higher by up to that top's real distance from the conduction band. The top is r²SCAN's, whose error differs between kinds of state, so a small shift between two crystals with unlike tops may be the functional's.", "If the valence band's top is mainly of the p states of Sb, spin–orbit coupling would raise it, and the shift with it, by tenths of an eV.", "The sites of Sb are numbered as the structure lists them, and a value without a site is the mean over its atoms.", "A positive shift is a higher binding energy than the reference's. The initial-state part is from the level's depth in the ground state, and the screening part is positive where the hole is screened less well than in the reference. Satellites, vibrations and surfaces are left out.", "The level's depth is from the crystal's own cell, and the screening part from two runs of the supercell with the same settings, with the hole and without. There the hole's atom is a species of its own, and the others may have softer PAW files.", "The reference was calculated at its measured structure.", "The remaining notes are on the crystal's structure and ground state.", "The gap in r²SCAN+rVV10 is typically 20 to 30% too narrow, by our tests.", "With spin–orbit coupling a gap in r²SCAN+rVV10 is usually too narrow, so it needn't be nearer the real one than the gap without."], "values": {"binding_energy_from_the_valence_band_top_eV": 527.4, "binding_energy_shift_eV": -0.8, "initial_state_part_eV": -1.28, "screening_part_eV": 0.48, "binding_energy_from_the_valence_band_top_by_site_eV": {"Sb1": 527.41, "Sb2": 527.42, "Sb3": 527.36}, "binding_energy_shift_by_site_eV": {"Sb1": -0.79, "Sb2": -0.78, "Sb3": -0.84}, "initial_state_part_by_site_eV": {"Sb1": -1.28, "Sb2": -1.27, "Sb3": -1.29}, "screening_part_by_site_eV": {"Sb1": 0.5, "Sb2": 0.49, "Sb3": 0.45}, "counted_from": "the valence band's top", "reference_counted_from": "the Fermi level"}, "structure": {"cell": {"a": 7.675, "b": 13.308, "c": 7.675, "beta": 109.31}, "sites": [["In", "4a", 0, 0.0856, 0], ["Al", "4a", 0.0003, 0.253, 0.5006], ["Al", "4a", 0.0006, 0.4171, 1.0001], ["Sb", "4a", 0.1111, 0.4177, 0.3686], ["Sb", "4a", 0.1311, 0.2583, 0.8701], ["Sb", "4a", 0.1344, 0.0909, 0.3869]], "relaxed_in": "r²SCAN+rVV10", "starting_structure": "a calculated one from the Alexandria database"}, "ground_state": {"method": "r²SCAN+rVV10", "program": "our DFT code", "energy_above_hull_meV_per_atom": 1, "magnetic_order": "none"}, "run_times": {"this_property": ["Our DFT code, r²SCAN DFPT permittivity and Born charges with their ground state (12 atoms, 60 k-points, 8×8×8 k-mesh for the density and further k-points of its own for the field's response): 4.1 min on 16 vCPUs (AMD EPYC).", "pydefect, image-charge correction: 2 s on 4 vCPUs (Intel Xeon).", "Its runs, timed or not, include those on its reference."]}}